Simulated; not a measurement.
{"material": "HfO2 with Ce on 6.25% of the cation sites, as a (111) film at +2% biaxial strain", "wanted": "its permittivity, stiffness and piezoelectric constants", "series": ["Fluorite oxides with 2 Ce on cation sites, in a cell of 32 formula units, as a (111) film at +2% strain: the host changes", "HfO2 with 2 X on cation sites, in a cell of 32 formula units, as a (111) film at +2% strain: the element X changes", "HfO2 with 2 Ce on cation sites, in a cell of 32 formula units, as a (111) film: the strain changes", "HfO2 with n Ce on cation sites, in a cell of 32 formula units, as a (111) film at +2% strain: the number n changes"], "method": "Plane-wave PAW DFT in our DFT code, at 0 K, in a neutral periodic cell of 32 formula units, Hf30Ce2O64, with a smooth cutoff centred at 570 eV (510 in HSE06). Structures were searched with the learned potential PET-MAD, and relaxed on the forces of r²SCAN+rVV10. The cations are in one fixed quasi-random arrangement. The search for the tetragonal phase leans against forms in which Hf and Zr lose their eighth bond, so such a form can lie lower. The film is a bulk cell with no surfaces, whose plane is held at this strain from the same composition's stress-free polar phase (positive is tensile). It can stretch and shear out of that plane. The other phases are clamped to that plane, each in the lowest of the orientations that fit it best. One that wasn't found may last in an orientation that fits less well. Values in r²SCAN, PBEsol and LDA are each relaxed again in that functional, on its own lattice. Gaps are between the last filled and the first empty level on four k-points that include Γ, after a search for lower electronic states, and HSE06's are on the r²SCAN+rVV10 structures. Optical permittivities and Born charges are by perturbation theory, on k-points that our DFT code refines. The ions' harmonic response, the stiffness and the Berry phases are by finite differences on the k-point (¼, ¼, ¼).", "definitions": "Permittivities are relative and at fixed strain, stiffnesses are at fixed field, and piezoelectric constants are the proper ones. All are those of one domain, with no part from moving walls, hopping defects or a change of phase. Axes 1, 2 and 3 are x, y and z, which lie along or near each cell's a, b and c. In the polar phase a is the long axis, and c points along the polarisation as counted from the fluorite structure. The tetragonal phase has a cell like the fluorite's, and its fourfold axis is that of its largest shift, which is usually a. d33f is along the normal of the film, with the plane across it clamped. A mean is a third of the trace. Stiffnesses are the slopes of the stress in the strained state, and C13 is that of σ3. The effective polar frequency is that at which one vibration with all the Born charges' strength would give the ions' part of the permittivity. The shifts are means along axis 3, for a field or a strain along it, and linearity is tested only there. Coordinations are Hoppe's effective ones.", "known_errors": ["Mean errors of r²SCAN+rVV10 against measurements at room temperature, with marks that were set beforehand: monoclinic and polar fluorites' static permittivity, 17% on 4 values (mark 25%); bulk yttria-stabilised zirconia's static permittivity, 21% on 4 values (mark 20%) and 44% on 1 change with doping, which misses; doped tetragonal and cubic films' static permittivity, 41% on 6 values (mark 25%), which misses; yttria-stabilised zirconia's optical permittivity, 9% on 1 value (mark 10%).", "For HfO2 and its alloys alone, the sizes were off by these amounts: static permittivity −31 to +145% (8 values).", "For ZrO2 and its alloys alone, the sizes were off by these amounts: static permittivity −11 to +27% (6 values); optical permittivity +9% (1 value).", "Laboratories differ by up to about half on these permittivities. Stiffnesses, piezoelectric constants, strained films and uncompensated vacancies weren't checked against measurements.", "Against denser k-meshes, in one or two doped cells, the semilocal permittivities, stiffnesses and e33 moved by 0.2% at most, and the shears' e by under 2%, but the one k-point splits tetragonal HfO2's two equal principal values by up to 6%.", "In 16 polar cells VASP, along our DFT code's patterns of shifts, differed on average by 2.9% in the ions' part of ε33, 3.7% in e33 and 0.6% in C33.", "In 3 doped hafnias, the standard deviation between two or three quasi-random arrangements was 0 to 2% in the monoclinic phase's mean static permittivity, 1 to 5% in the polar one's, 18 to 39% in the tetragonal one's and 7 to 43% in e33.", "In 5 doped zirconias, the standard deviation between two or three quasi-random arrangements was 0 to 1% in the monoclinic phase's mean static permittivity, 1 to 10% in the polar one's, 2 to 7% in the tetragonal one's and 3 to 32% in e33."], "doubts": ["Some of these results are doubtful; see the notes after them."], "phases": {"polar orthorhombic (Pca2₁)": {"mean_static_permittivity": {"r²SCAN+rVV10": 24.5, "r²SCAN": 25.7, "PBEsol": 26.2, "LDA": 24.5}, "static_permittivity_normal_to_the_film": {"r²SCAN+rVV10": 22.9, "r²SCAN": 23.9, "PBEsol": 24.4, "LDA": 23.0}, "static_permittivity_11_22_33": {"r²SCAN+rVV10": [21.0, 26.7, 25.9], "r²SCAN": [21.4, 28.2, 27.4], "PBEsol": [22.4, 28.9, 27.2], "LDA": [21.3, 27.1, 25.1]}, "mean_optical_permittivity": {"r²SCAN+rVV10": 4.87, "r²SCAN": 4.84, "PBEsol": 5.31, "LDA": 5.33}, "e33_C_per_m2": {"r²SCAN+rVV10": -1.46, "r²SCAN": -1.51, "PBEsol": -1.38, "LDA": -1.39}, "e31_C_per_m2": {"r²SCAN+rVV10": -2.43, "r²SCAN": -3.03, "PBEsol": -2.35, "LDA": -1.79}, "e32_C_per_m2": {"r²SCAN+rVV10": -1.65, "r²SCAN": -1.79, "PBEsol": -1.6, "LDA": -1.45}, "e15_C_per_m2": {"r²SCAN+rVV10": -0.39, "r²SCAN": -0.52, "PBEsol": -0.38, "LDA": -0.25}, "e24_C_per_m2": {"r²SCAN+rVV10": 0.63, "r²SCAN": 0.59, "PBEsol": 0.68, "LDA": 0.74}, "d33f_pm_per_V": {"r²SCAN+rVV10": -1.5, "r²SCAN": -1.86, "PBEsol": -1.3, "LDA": -0.89}, "C11_C22_C33_GPa": {"r²SCAN+rVV10": [312, 387, 381], "r²SCAN": [266, 380, 376], "PBEsol": [301, 370, 365], "LDA": [352, 393, 383]}, "C23_C13_C12_GPa": {"r²SCAN+rVV10": [119, 84, 115], "r²SCAN": [115, 66, 96], "PBEsol": [117, 86, 112], "LDA": [128, 107, 136]}, "C44_C55_C66_GPa": {"r²SCAN+rVV10": [88, 73, 115], "r²SCAN": [86, 61, 108], "PBEsol": [81, 66, 108], "LDA": [86, 78, 119]}, "gap_eV": {"r²SCAN+rVV10": 2.3, "r²SCAN": 2.27, "PBEsol": 2.02, "LDA": 2.08, "HSE06": 3.92}, "lattice_constants_A": {"r²SCAN+rVV10": [5.298, 5.092, 5.108], "r²SCAN": [5.316, 5.104, 5.123], "PBEsol": [5.293, 5.091, 5.105], "LDA": [5.243, 5.051, 5.061]}, "what_explains_them_in_r²SCAN+rVV10": {"angles_deg": [91.4, 91.4, 91.3], "volume_per_cation_site_A3": 34.42, "density_g_per_cm3": 10.039, "by_element": {"Ce": {"coordination": 6.6, "bond_A": 2.271, "bader_charge_e": 2.42, "mean_born_charge_e": 5.42, "shift_against_O_pm_per_MV_per_cm": 1.13, "shift_against_O_pm_per_percent_of_strain": -1.67}, "Hf": {"coordination": 6.7, "bond_A": 2.144, "bader_charge_e": 2.73, "mean_born_charge_e": 5.23, "shift_against_O_pm_per_MV_per_cm": 0.85, "shift_against_O_pm_per_percent_of_strain": -1.03}, "O": {"coordination": 3.4, "bond_A": 2.149, "bader_charge_e": -1.36, "mean_born_charge_e": -2.62}}, "mean_stress_in_the_plane_GPa": 7.1, "anions'_mean_polar_shift_A": 0.261, "effective_polar_frequency_per_cm": 281, "ions'_part_of_the_permittivity_33": {"linear": 21.1, "between fields of ±1 MV/cm": 21.1}, "with_the_ions_clamped": {"e33_C_per_m2": 0.61, "C33_GPa": 425}, "ions'_part_of_e33_C_per_m2": {"linear": -2.07, "between strains of ±0.5%": -2.07}}}, "tetragonal (P4₂/nmc)": {"orientation": "It has its fourfold axis at about 55° to the film's normal.", "mean_static_permittivity": {"r²SCAN+rVV10": 25.1, "r²SCAN": 25.3, "PBEsol": 26.9, "LDA": 26.1}, "static_permittivity_normal_to_the_film": {"r²SCAN+rVV10": 24.1, "r²SCAN": 24.8, "PBEsol": 25.7, "LDA": 24.8}, "static_permittivity's_principal_values": {"r²SCAN+rVV10": [19.0, 27.3, 29.1], "r²SCAN": [19.3, 27.5, 29.2], "PBEsol": [20.4, 29.2, 31.2], "LDA": [20.4, 27.8, 30.1]}, "mean_optical_permittivity": {"r²SCAN+rVV10": 4.86, "r²SCAN": 4.85, "PBEsol": 5.3, "LDA": 5.33}, "gap_eV": {"r²SCAN+rVV10": 2.47, "r²SCAN": 2.42, "PBEsol": 2.17, "LDA": 2.21, "HSE06": 4.02}, "lattice_constants_A": {"r²SCAN+rVV10": [5.121, 5.222, 5.084], "r²SCAN": [5.132, 5.24, 5.098], "PBEsol": [5.119, 5.216, 5.081], "LDA": [5.084, 5.163, 5.035]}, "share_of_Hf_and_Zr_with_eight_bonds_of_those_that_vacancies_allow": {"r²SCAN+rVV10": 0.07, "r²SCAN": 0.07, "PBEsol": 0.13, "LDA": 0.2}, "what_explains_them_in_r²SCAN+rVV10": {"angles_deg": [90.2, 93.7, 91.8], "volume_per_cation_site_A3": 33.9, "density_g_per_cm3": 10.192, "by_element": {"Ce": {"coordination": 7.2, "bond_A": 2.288, "bader_charge_e": 2.42, "mean_born_charge_e": 5.38, "shift_against_O_pm_per_MV_per_cm": 0.99}, "Hf": {"coordination": 6.4, "bond_A": 2.128, "bader_charge_e": 2.73, "mean_born_charge_e": 5.21, "shift_against_O_pm_per_MV_per_cm": 1.01}, "O": {"coordination": 3.3, "bond_A": 2.137, "bader_charge_e": -1.36, "mean_born_charge_e": -2.61}}, "mean_stress_in_the_plane_GPa": 1.8, "anions'_mean_tetragonal_shift_along_a_b_c_A": [0.0, 0.31, 0.02], "effective_polar_frequency_per_cm": 275, "ions'_part_of_the_permittivity_33": {"linear": 24.1, "between fields of ±1 MV/cm": 24.2}}}, "monoclinic (P2₁/c)": {"orientation": "It has its long axis (when stress-free) at about 55° to the film's normal, its twofold axis at about 55° to the film's normal and the normal within its obtuse angle.", "mean_static_permittivity": {"r²SCAN+rVV10": 19.5, "r²SCAN": 19.8, "PBEsol": 20.4, "LDA": 19.6}, "static_permittivity_normal_to_the_film": {"r²SCAN+rVV10": 20.4, "r²SCAN": 20.8, "PBEsol": 21.3, "LDA": 20.3}, "static_permittivity's_principal_values": {"r²SCAN+rVV10": [16.7, 20.4, 21.4], "r²SCAN": [16.7, 21.0, 21.9], "PBEsol": [17.2, 21.5, 22.6], "LDA": [16.7, 20.5, 21.5]}, "mean_optical_permittivity": {"r²SCAN+rVV10": 4.86, "r²SCAN": 4.83, "PBEsol": 5.29, "LDA": 5.32}, "gap_eV": {"r²SCAN+rVV10": 2.59, "r²SCAN": 2.56, "PBEsol": 2.29, "LDA": 2.33, "HSE06": 4.23}, "lattice_constants_A": {"r²SCAN+rVV10": [5.118, 5.324, 4.965], "r²SCAN": [5.139, 5.334, 4.979], "PBEsol": [5.115, 5.325, 4.959], "LDA": [5.064, 5.286, 4.918]}, "what_explains_them_in_r²SCAN+rVV10": {"angles_deg": [90.3, 95.2, 90.7], "volume_per_cation_site_A3": 33.67, "density_g_per_cm3": 10.262, "by_element": {"Ce": {"coordination": 6.6, "bond_A": 2.247, "bader_charge_e": 2.41, "mean_born_charge_e": 5.55, "shift_against_O_pm_per_MV_per_cm": 0.61}, "Hf": {"coordination": 6.7, "bond_A": 2.128, "bader_charge_e": 2.72, "mean_born_charge_e": 5.19, "shift_against_O_pm_per_MV_per_cm": 0.55}, "O": {"coordination": 3.4, "bond_A": 2.13, "bader_charge_e": -1.35, "mean_born_charge_e": -2.61}}, "mean_stress_in_the_plane_GPa": -2.1, "effective_polar_frequency_per_cm": 330, "ions'_part_of_the_permittivity_33": {"linear": 15.6, "between fields of ±1 MV/cm": 15.6}}}}, "changes": {"from": "HfO2 with Ce on 6.25% of the cation sites, as a (111) film at 0% biaxial strain", "the polar phase's static permittivity normal to the film": {"r²SCAN+rVV10": 0.6, "r²SCAN": 0.8, "PBEsol": 0.7, "LDA": 0.6, "methods_agree_on_the_sign": "yes"}, "the polar phase's e33, in C/m²": {"r²SCAN+rVV10": -0.01, "r²SCAN": -0.2, "PBEsol": -0.01, "LDA": 0.12, "methods_agree_on_the_sign": "no"}, "the polar phase's d33 with its plane clamped, in pm/V": {"r²SCAN+rVV10": 0.76, "r²SCAN": 0.68, "PBEsol": 0.89, "LDA": 0.93, "methods_agree_on_the_sign": "yes"}, "the tetragonal phase's static permittivity normal to the film, with its fourfold axis at about 55° to the film's normal": {"r²SCAN+rVV10": -64.3, "r²SCAN": -115.4, "PBEsol": -60.2, "LDA": -30.4, "methods_agree_on_the_sign": "yes"}}, "r²SCAN+rVV10_structure_of_the_polar_phase": {"cell_A": [[10.595, -0.112, -0.133], [-0.119, 10.182, -0.133], [-0.119, -0.112, 10.215]], "fractional_positions": {"Ce": "0.9890 0.9975 0.9957; 0.7601 0.4998 0.7469", "Hf": "0.9838 0.9891 0.5010; 0.0190 0.7553 0.7445; 0.0175 0.7564 0.2470; 0.9851 0.4887 0.0028; 0.9849 0.4895 0.4970; 0.0163 0.2614 0.7476; 0.0138 0.2608 0.2531; 0.7624 0.9929 0.7473; 0.7669 0.9931 0.2530; 0.7340 0.7612 0.0065; 0.7340 0.7597 0.4978; 0.7668 0.4942 0.2497; 0.7323 0.2594 0.0004; 0.7336 0.2530 0.4973; 0.4831 0.9912 0.0022; 0.4823 0.9881 0.5004; 0.5138 0.7601 0.7518; 0.5148 0.7571 0.2479; 0.4835 0.4903 0.0017; 0.4833 0.4883 0.5009; 0.5129 0.2528 0.7477; 0.5152 0.2574 0.2484; 0.2662 0.9921 0.7516; 0.2674 0.9945 0.2520; 0.2372 0.7543 0.0007; 0.2349 0.7570 0.4999; 0.2682 0.4928 0.7503; 0.2680 0.4940 0.2530; 0.2357 0.2621 0.0025; 0.2342 0.2559 0.5013", "O": "0.8580 0.8576 0.8725; 0.8855 0.8559 0.6255; 0.8624 0.8587 0.3767; 0.8805 0.8532 0.1313; 0.9392 0.5963 0.8276; 0.8253 0.5952 0.5577; 0.9368 0.5903 0.3184; 0.8169 0.5908 0.0690; 0.8700 0.3502 0.8790; 0.8875 0.3538 0.6199; 0.8617 0.3577 0.3739; 0.8853 0.3604 0.1281; 0.9276 0.0943 0.8061; 0.8141 0.0865 0.5643; 0.9341 0.0933 0.3236; 0.8128 0.0981 0.0793; 0.6114 0.8994 0.8768; 0.6323 0.8893 0.6247; 0.6122 0.8915 0.3769; 0.6340 0.8960 0.1271; 0.6767 0.6702 0.8308; 0.5770 0.6493 0.5825; 0.6830 0.6596 0.3203; 0.5692 0.6588 0.0751; 0.6062 0.3858 0.8790; 0.6285 0.3827 0.6187; 0.6132 0.3931 0.3739; 0.6351 0.3944 0.1250; 0.6811 0.1583 0.8214; 0.5695 0.1518 0.5747; 0.6801 0.1575 0.3211; 0.5662 0.1602 0.0730; 0.3643 0.8569 0.8752; 0.3849 0.8572 0.6254; 0.3612 0.8581 0.3747; 0.3879 0.8591 0.1256; 0.4348 0.5925 0.8267; 0.3211 0.5927 0.5734; 0.4347 0.5944 0.3278; 0.3209 0.5931 0.0767; 0.3603 0.3581 0.8752; 0.3846 0.3567 0.6259; 0.3622 0.3576 0.3755; 0.3857 0.3591 0.1265; 0.4296 0.0931 0.8268; 0.3186 0.0927 0.5764; 0.4333 0.0936 0.3266; 0.3157 0.0936 0.0753; 0.1214 0.8845 0.8696; 0.1357 0.8931 0.6230; 0.1123 0.8919 0.3761; 0.1431 0.8860 0.1291; 0.1854 0.6551 0.8212; 0.0723 0.6564 0.5724; 0.1832 0.6569 0.3235; 0.0700 0.6593 0.0711; 0.1160 0.3936 0.8771; 0.1358 0.3924 0.6259; 0.1150 0.3926 0.3774; 0.1362 0.4001 0.1270; 0.1758 0.1517 0.8305; 0.0697 0.1579 0.5726; 0.1818 0.1575 0.3241; 0.0711 0.1728 0.0798"}}, "notes_on_the_results": {"doubts": ["In every method the tetragonal cell has distorted with the cell's own period, and only 7 to 20% of the Hf and Zr that could have eight bonds keep them. That can halve its permittivity."]}, "run_times": ["one phase's search with PET-MAD, and its r²SCAN+rVV10 relaxations in our DFT code, 6 runs (96 atoms): 307 to 519 s each on 4 vCPUs (AMD EPYC).", "one phase's r²SCAN+rVV10 relaxations in our DFT code as a clamped film, with starts and steps from PET-MAD, 3 runs (96 atoms): 141 to 489 s each on 8 vCPUs (AMD EPYC).", "r²SCAN+rVV10 relaxations and responses to fields and strains, for 3 phases, in our DFT code (96 atoms): 5,311 s on 16 vCPUs (AMD EPYC).", "the phases relaxed again in r²SCAN, in our DFT code, with steps from PET-MAD (96 atoms): 273 s on 8 vCPUs (AMD EPYC).", "r²SCAN relaxations and responses to fields and strains, for 3 phases, in our DFT code (96 atoms): 1,987 s on 16 vCPUs (AMD EPYC).", "the phases relaxed again in PBEsol, in our DFT code, with steps from PET-MAD (96 atoms): 151 s on 8 vCPUs (AMD EPYC).", "PBEsol relaxations and responses to fields and strains, for 3 phases, in our DFT code (96 atoms): 2,561 s on 16 vCPUs (AMD EPYC).", "the phases relaxed again in LDA, in our DFT code, with steps from PET-MAD (96 atoms): 251 s on 8 vCPUs (AMD EPYC).", "LDA relaxations and responses to fields and strains, for 3 phases, in our DFT code (96 atoms): 1,674 s on 16 vCPUs (AMD EPYC).", "HSE06 single points in our DFT code, with a search for lower electronic states (96 atoms): 2,473 s on 16 vCPUs (Intel Xeon 6975P-C)."]}